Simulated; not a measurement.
{"formula": "HfNb5C4", "space_group": "C2/m", "property": "surface energy and work function", "of": {"face": "(0 0 1)", "terminations": ["Nb, with Nb at 1.07 Å and C at 1.48 Å beneath it as cut", "Nb, with C at 0.41 Å and Nb at 1.05 Å beneath it as cut"]}, "method": {"name": "r²SCAN on a slab", "program": "dft", "known_error": "In our r²SCAN tests, work functions were 0.2 eV too low on average and up to 0.7 (37 faces of 16 crystals), and five elements' mean surface energies within 21% of measurement; compounds' are untested."}, "notes": ["The surface stress is rough: in our test on one face of a metal, it went from 0.8 to 1.9 N/m with the mesh and the thickness.", "The cut breaks 36.8 Nb–Nb (3.16 to 3.30 Å), 9.2 Nb–C (2.20 Å) and 4.6 Hf–Nb (3.17 Å) bonds per nm², for the two new faces together.", "The slab's two sides differ, so its energy and stress are their means, and any pair of numbers is in the order of the terminations.", "The slab is bare and stoichiometric. A learned potential (PET-OMat) chose its cut and starting positions, from which r²SCAN relaxed it, with its middle held. A reconstruction may have been missed, and no other thickness was tried.", "The values leave out spin–orbit coupling."], "values": {"mean_surface_energy_J_per_m2": 2.91, "work_function_eV": [3.62, 3.95], "mean_tensile_surface_stress_averaged_over_directions_N_per_m": 1.0, "outer_atoms_move_out_from_slab_middle_A": [{"Nb": -0.15}, {"Nb": -0.07}]}, "structure": {"cell": {"a": 13.793, "b": 3.156, "c": 6.337, "beta": 104.3}, "sites": [["Hf", "2a", 0, 0, 0], ["Nb", "2c", 0, 0, 0.5], ["Nb", "4i", 0.332, 0, 0.6741], ["Nb", "4i", 0.3348, 0, 0.1543], ["C", "4i", 0.1693, 0, 0.088], ["C", "4i", 0.4956, 0, 0.7403]], "relaxed_in": "r²SCAN", "starting_structure": "a calculated one from the Alexandria database", "slab": {"atoms": 30, "thickness_A": 18.4, "surface_cell": {"a": 3.16, "b": 7.07, "gamma": 77.1}}}, "ground_state": {"method": "r²SCAN", "program": "dft", "energy_above_hull_meV_per_atom": 70, "magnetic_order": "none"}, "notes_on_the_results": {"notes": ["Another cut of this face gives 2.75 J/m²."]}, "run_times": {"this_property": ["The learned potential PET-OMat, first guess at the structure, which DFT may not use (10 atoms): 11 s on 4 vCPUs (AMD EPYC).", "The learned potential PET-OMat, screening and relaxations of candidate slabs, 4 runs (at most 112 atoms): from 41 s (1 face) to 5.3 min (17 faces) on 16 vCPUs, summing to 8.5 min.", "r²SCAN relaxation in a fixed cell, 4 runs (cell with vacuum): from 62 s (20 atoms, 72 k-points, 5 steps) to 2.4 min (60 atoms, 36 k-points, 5 steps) on 16 vCPUs, summing to 5.8 min.", "r²SCAN single point, 6 runs: from 17 s (20 atoms, 162 k-points, cell with vacuum) to 1.7 min (60 atoms, 72 k-points, cell with vacuum) on 16 vCPUs (AMD EPYC), summing to 5.1 min.", "r²SCAN single point (10 atoms, 1,620 k-points): 74 s on 4 vCPUs (Intel Xeon 6975P-C).", "r²SCAN single point (20 atoms, 792 k-points): 33 s on 16 vCPUs (AMD EPYC).", "Together these used 5.4 vCPU-hours.", "These runs were for 4 cuts of its faces together."]}}